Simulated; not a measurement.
{"material": "amorphous SiO₂/largely crystalline HfO₂ with an oxide layer of 50% Ce and 50% Sr", "family": "dipole layers between amorphous silica and largely crystalline hafnia", "design": {"dopant": "Sr", "codopant": "Ce", "share": 50}, "added_cations_1e14_per_cm2": {"Ce": 3.63, "Sr": 3.63}, "method": "Learned potentials made this structure. NEP89 quenched the two films, and PET-MAD relaxed them, and then, with every mass set to 25 u, melted the middle of the stack at 5000 K, held it at 3200 K for 4.5 ps, cooled it to 1400 K in 9 ps and then to 100 K, and relaxed it. r²SCAN at 500 eV (PAW, Γ point, dipole correction) then relaxed it for up to 12 steps, towards 0.12 eV/Å. Atoms tagged 0 stayed where the potentials put them, and those tagged 2 moved as one body. The undoped stacks' and crystalline oxides' values were calculated beforehand in the DFT code, with the same PAW files. A threshold shift is the vacuum step of a blank, which is the same stack with a layer of HfO₂, less this stack's.", "check_against_measurements": "This method missed its check: for six elements, differences between mean shifts were 0.32 V off, where 0.25 was allowed and predicting no change gives 0.44. That supports a large change's direction, and not its size. The other quantities are unchecked. No measured shift was compared for Ce. Measured with Sr alone, in other stacks: the most negative of five caps of unknown dose (Kirsch et al., Applied Physics Letters, 2008), whose shifts were 0.25 to 0.6 V in size (Sivasubramani et al., VLSI Symposium 2007).", "limits": "There is no silicon channel, gate metal or fixed charge, and the layer was put at the interface by hand. The potentials have no explicit long-range electrostatics. PET-MAD's energies favour large dipoles more than r²SCAN's do, so it probably exaggerates differences between layers. The slab's free faces can set its gap. The melt's height is fixed by an assumed volume for each oxide, which the added thickness mostly repeats.", "note": "This is one small glass. Its step scatters from glass to glass by 0.6 to 1.2 V, depending on the layer, so only the mean of many is a prediction. A state's shares are as the DFT code divides it among the atoms, and another division would give other shares.", "zero_of_the_shifts": "The blank only adds HfO₂ to HfO₂, which should shift nothing, yet its vacuum step lies 0.26 ± 0.05 V from that of the stack with no layer, for an unknown cause. So the zero of these shifts is unsure by about that much, and those from the blank were mostly more negative than the measured ones.", "threshold_shift_of_all_cells_V": {"mean": -0.709, "standard_error": 0.071, "cells": 123, "mean_from_the_stack_with_no_layer": -0.44}, "r2SCAN": {"vacuum_step_hafnia_less_silica_eV": -1.11, "slab_gap_eV": 1.48, "highest_filled_state_shares": {"Si": 0.0, "O": 0.94, "Hf": 0.02, "Sr": 0.02, "Ce": 0.02}, "lowest_empty_state_shares": {"Si": 0.0, "O": 0.05, "Hf": 0.0, "Sr": 0.0, "Ce": 0.95}, "threshold_shift_V": -0.156, "largest_force_left_eV_per_angstrom": 0.231, "dopants": {"Ce": {"effective_coordination_number": 5.63, "oxygen_bond_angstrom": 2.262, "share_of_its_oxygens_on_Si": 0.26, "share_of_its_oxygens_on_Hf": 0.68}, "Sr": {"effective_coordination_number": 5.16, "oxygen_bond_angstrom": 2.517, "share_of_its_oxygens_on_Si": 0.38, "share_of_its_oxygens_on_Hf": 0.56}}, "Si_O_Si_bridges": 44, "oxygens_on_one_Si": 8, "O_O_bonds": 0}, "structure_from_the_learned_potentials": {"cell_angstrom": [10.5, 10.5, 29.0], "elements": "Si O Si O O O O O O Si O O Si O O O Si O O O Si O O O Si O O O O O Si O Si Si Si Si Si Si O O O O O Si Si O O O Si O O Si O Si Si O O Si O Si O O O O Si O O O O O Si O O O O Hf O O O O Hf O O Hf O Hf Hf O O O O O Hf O Hf O Hf O Hf Hf Hf O Hf O Hf O Hf O Hf O O Hf O O Hf O Hf O O O O O O Hf Hf Hf Hf O O O O Hf O O O O O O O O O Hf O O O O Sr O O O O Sr Ce Ce O Sr Ce O Sr O Ce O O O", "tags": "11010110011110111000000011111010111100011100100100101001100110111001000112222112122212121111211211121212221122211211221112111221122222221111221211111111111111111111", "positions_angstrom": [[9.203, 5.382, 10.542], [6.37, 4.227, 12.445], [9.562, 9.841, 6.363], [0.116, 8.252, 11.886], [8.583, 8.67, 5.755], [9.538, 3.809, 10.556], [2.212, 1.947, 11.972], [3.155, 3.699, 7.918], [9.185, 4.072, 5.658], [3.378, 5.825, 11.278], [2.204, 0.265, 9.836], [1.755, 8.159, 9.837], [7.538, 7.36, 9.455], [2.905, 9.26, 7.651], [4.177, 9.058, 9.997], [5.706, 3.195, 10.023], [2.738, 9.33, 9.294], [1.441, 1.63, 7.354], [7.373, 2.01, 5.838], [2.531, 6.176, 7.368], [7.741, 3.559, 6.289], [5.068, 5.57, 7.648], [2.299, 7.861, 5.427], [6.284, 1.317, 8.109], [1.531, 1.538, 10.582], [1.593, 2.874, 9.665], [0.047, 6.196, 10.133], [2.909, 2.658, 14.496], [4.157, 6.658, 20.368], [8.574, 0.166, 7.38], [8.954, 0.708, 13.419], [7.752, 3.458, 7.945], [5.111, 8.21, 10.999], [6.892, 2.528, 9.056], [5.23, 3.467, 11.595], [9.202, 2.304, 11.029], [7.122, 0.737, 6.853], [2.515, 6.272, 5.75], [0.587, 4.054, 7.374], [10.441, 1.314, 10.725], [4.82, 2.164, 12.507], [3.415, 5.776, 9.688], [2.121, 0.061, 5.45], [1.067, 1.28, 5.785], [9.041, 8.71, 11.902], [4.037, 5.784, 5.274], [10.129, 0.573, 5.45], [1.931, 6.303, 11.838], [3.575, 5.255, 8.202], [0.416, 9.106, 6.875], [3.865, 4.372, 11.743], [7.108, 8.424, 6.454], [8.621, 5.811, 11.97], [5.492, 5.781, 6.087], [1.964, 9.177, 6.325], [6.08, 7.218, 10.125], [5.974, 8.901, 12.115], [1.657, 3.068, 8.09], [7.347, 8.009, 8.013], [3.31, 1.773, 13.18], [8.152, 5.862, 9.378], [6.373, 9.893, 6.294], [4.348, 6.989, 11.84], [8.967, 2.235, 12.669], [0.949, 7.264, 10.912], [0.985, 2.749, 5.076], [1.237, 5.369, 5.202], [7.909, 1.891, 10.148], [6.233, 7.219, 5.821], [6.572, 4.59, 5.761], [0.334, 4.105, 5.773], [8.431, 8.287, 10.453], [7.548, 6.901, 20.13], [2.344, 8.166, 22.104], [0.581, 3.233, 23.919], [4.093, 7.052, 22.39], [5.838, 5.646, 21.905], [9.496, 4.199, 18.052], [0.78, 9.632, 19.866], [7.597, 0.426, 23.856], [5.648, 0.466, 19.729], [4.089, 3.237, 23.917], [0.587, 0.424, 23.862], [4.086, 1.802, 22.392], [3.976, 1.563, 20.364], [0.593, 7.05, 22.397], [9.365, 5.362, 19.803], [7.584, 3.236, 23.915], [8.516, 3.399, 15.914], [2.208, 6.959, 18.437], [9.188, 9.242, 18.495], [9.569, 1.577, 18.132], [9.335, 4.385, 23.492], [6.725, 4.976, 17.625], [3.476, 8.51, 17.441], [2.331, 0.389, 21.907], [9.483, 0.362, 19.72], [3.87, 9.691, 19.228], [8.764, 5.445, 16.403], [2.334, 4.384, 23.492], [2.401, 0.432, 19.775], [5.836, 2.917, 22.097], [0.464, 8.059, 18.66], [4.085, 5.676, 23.858], [0.582, 1.799, 22.39], [4.099, 8.485, 23.919], [7.512, 7.997, 18.372], [0.458, 6.831, 20.321], [5.838, 4.386, 23.486], [7.592, 8.485, 23.917], [5.843, 8.169, 22.095], [5.629, 6.274, 16.186], [9.396, 6.69, 18.222], [9.336, 5.645, 21.911], [2.543, 5.563, 19.764], [7.541, 0.81, 14.219], [9.346, 9.638, 23.488], [9.346, 8.167, 22.104], [4.13, 4.475, 19.047], [1.922, 3.918, 17.195], [7.636, 1.262, 20.155], [0.597, 8.482, 23.924], [5.739, 7.397, 14.481], [5.824, 5.555, 19.597], [0.66, 2.929, 18.416], [7.588, 1.801, 22.386], [5.845, 9.634, 23.487], [3.757, 7.077, 16.113], [10.148, 0.243, 14.376], [5.84, 0.393, 21.905], [7.584, 5.678, 23.864], [7.592, 7.052, 22.391], [4.089, 0.426, 23.86], [2.334, 2.913, 22.107], [9.341, 0.392, 21.9], [2.329, 5.641, 21.909], [1.416, 8.943, 17.064], [2.16, 1.488, 18.056], [7.674, 7.363, 16.465], [7.569, 4.296, 19.911], [0.587, 5.674, 23.869], [2.344, 9.635, 23.492], [4.511, 4.602, 15.878], [9.335, 2.92, 22.099], [3.361, 0.241, 13.606], [0.585, 1.667, 20.225], [5.441, 9.865, 14.327], [5.54, 7.155, 18.138], [0.79, 4.343, 19.842], [8.432, 8.115, 13.288], [10.305, 6.127, 15.508], [2.158, 5.304, 15.18], [7.046, 3.038, 14.402], [4.006, 2.977, 17.051], [8.847, 10.291, 12.077], [1.868, 0.465, 15.526], [6.847, 6.575, 12.974], [5.624, 2.009, 18.478], [9.676, 8.506, 15.32], [7.223, 5.331, 14.891], [7.571, 2.828, 18.0], [6.581, 9.687, 18.587], [3.974, 9.992, 16.35], [6.014, 2.378, 16.036]]}, "structure_after_r2SCAN": {"cell_angstrom": [10.5, 10.5, 29.0], "elements": "Si O Si O O O O O O Si O O Si O O O Si O O O Si O O O Si O O O O O Si O Si Si Si Si Si Si O O O O O Si Si O O O Si O O Si O Si Si O O Si O Si O O O O Si O O O O O Si O O O O Hf O O O O Hf O O Hf O Hf Hf O O O O O Hf O Hf O Hf O Hf Hf Hf O Hf O Hf O Hf O Hf O O Hf O O Hf O Hf O O O O O O Hf Hf Hf Hf O O O O Hf O O O O O O O O O Hf O O O O Sr O O O O Sr Ce Ce O Sr Ce O Sr O Ce O O O", "tags": "11010110011110111000000011111010111100011100100100101001100110111001000112222112122212121111211211121212221122211211221112111221122222221111221211111111111111111111", "positions_angstrom": [[9.377, 5.294, 10.38], [6.463, 4.029, 12.285], [9.562, 9.841, 6.363], [0.157, 8.124, 11.905], [8.583, 8.67, 5.755], [9.673, 3.717, 10.394], [2.15, 1.85, 11.978], [3.155, 3.699, 7.918], [9.185, 4.072, 5.658], [3.447, 5.821, 11.281], [2.382, 0.244, 9.838], [1.848, 8.17, 9.896], [7.647, 7.265, 9.384], [2.905, 9.26, 7.651], [4.325, 8.93, 9.834], [5.642, 3.156, 9.932], [2.842, 9.295, 9.283], [1.441, 1.63, 7.354], [7.373, 2.01, 5.838], [2.531, 6.176, 7.368], [7.741, 3.559, 6.289], [5.068, 5.57, 7.648], [2.299, 7.861, 5.427], [6.284, 1.317, 8.109], [1.58, 1.472, 10.524], [1.682, 2.845, 9.668], [0.233, 6.122, 10.036], [2.9, 2.37, 14.496], [4.353, 6.169, 20.016], [8.574, 0.166, 7.38], [9.095, 0.608, 13.296], [7.752, 3.458, 7.945], [5.246, 8.139, 10.893], [6.893, 2.519, 9.038], [5.216, 3.385, 11.508], [9.297, 2.23, 10.916], [7.122, 0.737, 6.853], [2.515, 6.272, 5.75], [0.587, 4.054, 7.374], [10.485, 1.209, 10.487], [4.775, 2.092, 12.417], [3.433, 5.751, 9.695], [2.121, 0.061, 5.45], [1.067, 1.28, 5.785], [9.088, 8.63, 11.806], [4.037, 5.784, 5.274], [10.129, 0.573, 5.45], [2.01, 6.28, 11.866], [3.575, 5.255, 8.202], [0.416, 9.106, 6.875], [3.93, 4.375, 11.78], [7.108, 8.424, 6.454], [8.79, 5.708, 11.81], [5.492, 5.781, 6.087], [1.964, 9.177, 6.325], [6.229, 7.042, 10.13], [6.119, 8.905, 11.932], [1.657, 3.068, 8.09], [7.347, 8.009, 8.013], [3.311, 1.574, 13.111], [8.332, 5.809, 9.222], [6.373, 9.893, 6.294], [4.436, 6.988, 11.781], [9.186, 2.133, 12.558], [1.039, 7.209, 10.902], [0.985, 2.749, 5.076], [1.237, 5.369, 5.202], [7.903, 1.905, 10.147], [6.233, 7.219, 5.821], [6.572, 4.59, 5.761], [0.334, 4.105, 5.773], [8.562, 8.199, 10.338], [7.786, 6.472, 19.824], [2.565, 7.701, 21.774], [0.802, 2.768, 23.589], [4.314, 6.588, 22.06], [6.06, 5.181, 21.574], [9.792, 3.782, 17.751], [1.022, 9.209, 19.51], [7.818, -0.039, 23.525], [5.872, 0.023, 19.386], [4.31, 2.772, 23.587], [0.809, -0.041, 23.531], [4.308, 1.337, 22.062], [4.201, 1.147, 20.0], [0.814, 6.585, 22.067], [9.628, 4.974, 19.506], [7.806, 2.77, 23.584], [8.343, 2.973, 15.824], [2.406, 6.498, 18.204], [9.388, 8.799, 18.241], [9.803, 1.165, 17.883], [9.557, 3.92, 23.162], [7.06, 4.742, 17.456], [3.723, 7.915, 17.204], [2.553, -0.076, 21.577], [9.719, -0.1, 19.418], [4.097, 9.248, 18.915], [8.925, 5.025, 16.133], [2.556, 3.92, 23.162], [2.64, -0.018, 19.45], [6.058, 2.452, 21.767], [0.66, 7.615, 18.341], [4.307, 5.211, 23.528], [0.804, 1.334, 22.06], [4.321, 8.02, 23.588], [7.73, 7.558, 18.05], [0.602, 6.415, 20.002], [6.059, 3.921, 23.156], [7.814, 8.02, 23.586], [6.065, 7.704, 21.765], [5.865, 5.869, 15.921], [9.61, 6.264, 17.881], [9.557, 5.18, 21.581], [2.798, 4.976, 19.347], [7.646, 0.711, 14.017], [9.567, 9.173, 23.158], [9.568, 7.702, 21.773], [4.519, 3.983, 18.728], [2.282, 3.711, 17.327], [7.858, 0.827, 19.842], [0.819, 8.017, 23.594], [5.866, 7.112, 14.309], [6.047, 5.179, 19.337], [0.889, 2.513, 18.217], [7.81, 1.336, 22.056], [6.067, 9.17, 23.157], [3.913, 6.415, 15.906], [10.24, 0.017, 14.248], [6.062, -0.072, 21.574], [7.805, 5.213, 23.534], [7.814, 6.587, 22.061], [4.311, -0.039, 23.53], [2.555, 2.448, 21.777], [9.563, -0.073, 21.57], [2.551, 5.176, 21.578], [1.577, 8.368, 16.706], [2.356, 1.069, 17.7], [7.928, 6.99, 16.143], [7.846, 3.833, 19.676], [0.808, 5.209, 23.539], [2.566, 9.17, 23.162], [5.072, 4.045, 15.523], [9.556, 2.455, 21.768], [3.444, 0.02, 13.408], [0.838, 1.222, 19.917], [5.606, 9.673, 14.177], [5.703, 6.832, 17.819], [0.969, 3.889, 19.671], [8.419, 8.016, 13.148], [10.485, 5.632, 15.199], [2.295, 4.853, 15.008], [6.809, 2.773, 14.261], [4.208, 2.447, 16.769], [8.969, 10.212, 11.936], [2.013, -0.062, 15.344], [6.974, 6.356, 12.775], [5.919, 1.493, 18.03], [9.952, 8.067, 14.974], [7.444, 5.014, 14.609], [7.869, 2.463, 17.93], [6.819, 9.251, 18.286], [4.096, 9.362, 16.053], [5.483, 1.516, 15.381]]}, "run_times": ["melt and quench of 2 cells with the learned potential PET-MAD, 64 runs (164 atoms): 2,319 to 6,924 s each on 4 vCPUs (AMD EPYC, Intel Xeon).", "r²SCAN relaxation, 128 runs (164 atoms): 512 to 8,379 s each on 16 vCPUs (AMD EPYC, Intel Xeon).", "HSE06 single point, 4 runs (164 atoms): 915 to 1,430 s each on 16 vCPUs (Intel Xeon)."]}